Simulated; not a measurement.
{"formula": "La3Rh3Ga8", "space_group": "Immm", "property": "optical response and colour of a metal", "method": {"name": "r²SCAN", "program": "dft", "known_error": "In our tests on 21 metals, its reflectance near 633 nm missed the measured one by 4 percentage points in the median, but by 19 to 28 in copper, TiN and AuAl₂, and in an earlier test by 38 in VN."}, "notes": ["The spectrum is that of independent particles, without local fields or spin–orbit coupling. The free electrons' damping isn't calculated, but taken as 0.1 eV. The transitions between bands are smeared by 0.1 eV, and their lifetimes, which would smooth peaks and dips, are left out.", "A reflectance is a flat surface's at normal incidence, and the colour is that of its mirror reflection in daylight. They and ε are means over polarisations. The film is free-standing and has that mean ε, and the sunlight is AM1.5G. The sphere is far smaller than the wavelength, and a value for a range is a mean over photon energy.", "r²SCAN misplaces the f levels of La, so the transitions from or to them are unreliable.", "The lowest plasmon is taken as the first energy at which ε₁ rises through zero with an ε₂ under 2, or under 5 if that zero is sharp. The strongest peak of energy loss can lie far higher. Over 8 eV ε₁ often grazes zero, so the plasmon can be many eV wide, and another zero could have counted. Its energy hasn't been tested against measurement."], "values": {"unscreened_plasma_energy_of_free_electrons_eV": 2.77, "least_unscreened_plasma_energy_over_polarisations_eV": 2.1, "polarisation_of_plasmon_and_onset": "along b", "lowest_plasmon_eV": 13.37, "interband_onset_eV": null, "reflectance_percent": {"450 nm": 52, "550 nm": 57, "633 nm": 57, "650 nm": 57}, "permittivity_at_633_nm": {"ε1": 1.9, "ε2": 26}, "interband_ε2": {"0.5 eV": 49, "0.75 eV": 41, "1 eV": 30, "1.25 eV": 28, "1.5 eV": 28, "2 eV": 26, "3 eV": 16, "5 eV": 9.6}, "colour_CIELAB": {"L*": 80, "a*": 0, "b*": 4, "C*": 4}, "sunlight_absorbed_by_an_opaque_piece_percent": 43, "daylight_through_a_10_nm_film_percent": 20, "width_of_hyperbolic_range_eV": 0.0, "absorption_of_a_small_sphere_in_water_um2_per_um3": {"400 to 700 nm": 13, "700 to 1350 nm": 4.5}, "mean_interband_ε2_from_800_to_2500_nm": 34}, "structure": {"cell": {"a": 4.305, "b": 10.018, "c": 12.511}, "sites": [["La", "2a", 0, 0, 0], ["La", "4i", 0, 0, 0.3292], ["Rh", "2d", 0.5, 0, 0.5], ["Rh", "4h", 0, 0.2248, 0.5], ["Ga", "8l", 0, 0.2812, 0.12], ["Ga", "8l", 0, 0.3637, 0.3284]], "relaxed_in": "r²SCAN", "starting_structure": "a calculated one from the Alexandria database"}, "ground_state": {"method": "r²SCAN", "program": "dft", "energy_above_hull_meV_per_atom": 69, "magnetic_order": "none"}, "notes_on_the_results": {"notes": ["The free electrons' plasma energy is 2.77 eV (2.9 along a, 3.2 along b and 2.1 along c). The plasmon is given for light polarised along b, where the crystal conducts best. That polarisation's ε₁ first rises through zero at 1.12 eV, but with an ε₂ of 24 that is too damped to count as a plasmon. The lowest zero that is sharp, or has little loss, is the plasmon at 13.37 eV.", "For light polarised along b, the ε₂ of the transitions between bands is already over 1 at 0.3 eV, the lowest energy that is looked at, so no onset is given. A clear window, in which it stays under 1 just above the plasmon, is looked for only where the plasmon lies under 5 eV.", "At 633 nm, by axis, ε is 0.72 + 30i along a, −1.2 + 23i along b and 6.3 + 25i along c. Depending on the polarisation, it reflects 60% along a, 57% along b and 54% along c, a contrast of 6 points.", "The absorption of a small sphere of it in water has no strong, clear peak between 0.5 and 5 eV, but rises to 55 μm² per μm³ by 5 eV. The sphere's plasmon needs ε₁ near −3.5 and a small ε₂.", "From 0.43 eV to 1.12 eV, ε₁ is negative for one polarisation and positive for another, and that is the widest of several such stretches. But to count as hyperbolic it has to be larger in size than ε₂ in both, and no such range is 0.05 eV wide. Within that stretch it comes nearest at 0.83 eV, where ε is 0.45 + 37i along a, −15 + 34i along b and 16 + 36i along c."]}, "run_times": {"this_property": ["r²SCAN single point with independent-particle optics (14 atoms, 288 k-points, 144-point k-mesh for the optics, 225 bands, k·p interpolation between the k-points): 64 s on 16 vCPUs (AMD EPYC)."]}}